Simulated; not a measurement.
{"formula": "AuAlS2", "space_group": "C2/c", "property": "refractive index and optical absorption", "method": {"name": "r²SCAN by independent particles, moved to HSE06's gap, without excitons, local fields, phonons or spin–orbit coupling", "program": "dft", "known_error": "In our tests on 54 crystals with direct gaps over 1.2 eV, it missed the refractive index measured below the gap by 3% on average, while Abbe numbers were about a quarter too high, and absorption near the edge was often only half the measured."}, "notes": ["If p, d or f levels of Au form a band edge, spin–orbit coupling mixes them, which can shrink the spread between polarisations.", "The onsets share the error of HSE06's gap. In our tests on 150 semiconductors to which it gave 1 to 4 eV, HSE06 missed the measured gap by 0.3 eV on average, and was up to about 1 eV too narrow in ionic ones.", "Coordinates of k are in the reciprocal axes of the conventional cell.", "The remaining notes are on the crystal's structure and ground state.", "The gap in r²SCAN is typically 20 to 30% too narrow, by our tests.", "With spin–orbit coupling a gap in r²SCAN is usually too narrow, so it needn't be nearer the real one than the gap without."], "caution": "Some of these results are doubtful; see the notes after them.", "structure": {"cell": {"a": 14.511, "b": 3.555, "c": 6.156, "beta": 107.24}, "sites": [["Au", "4a", 0, 0, 0], ["Al", "4c", 0.25, 0.25, 0], ["S", "8f", 0.1575, 0.2267, 0.6057]], "relaxed_in": "r²SCAN", "starting_structure": "a calculated one from the Alexandria database"}, "values": {"refractive_index_at_long_wavelengths": 2.74, "electronic_permittivity": 7.52, "refractive_index_at_589_nm": 3.05, "refractive_index_at_589_nm_by_polarisation": {"along b": 2.68, "nearly perpendicular to the bc plane": 3.1, "at 8° from c": 3.34}, "birefringence_at_long_wavelengths": 0.364, "birefringence_at_589_nm": 0.664, "abbe_number": null, "onset_of_direct_absorption_at_1_per_μm_eV": 2.08, "onset_above_band_gap_eV": 0.58, "onset_of_direct_absorption_at_10_per_μm_eV": 3.05, "direct_absorption_at_589_nm_per_μm": 1.3, "efficiency_of_an_ideal_solar_cell_0.5_μm_thick_by_direct_absorption_percent": 13.5}, "ground_state": {"method": "r²SCAN", "program": "dft", "energy_above_hull_meV_per_atom": 37, "magnetic_order": "none"}, "notes_on_the_results": {"notes": ["Every transition is moved up by 0.45 eV, which makes the least direct gap 2.04 eV, as in HSE06. The band gap in HSE06 is 1.49 eV, and without phonons nothing is absorbed between the two.", "The transition across r²SCAN's least direct gap, at the zone-boundary point k = (1, 0, 0), is allowed: its Kane energy 2|p|²/m is 2.36 eV, as a mean over polarisations.", "Some polarisation reaches 1 per μm at 2.04 eV, and at 3.11 eV all of them do, a spread of 1.07 eV. The first polarisation lies at 12° from c and the last along b, 90° apart.", "Up to 9 eV, the mean ε₂, smoothed by 0.1 eV, has peaks of 12 at 5.0 eV and 9.7 at 6.3 eV.", "Light of 589 nm lies above the direct gap, so the index there is the real part of a complex one, which we haven't tested and which can change fast with the wavelength. The mean index rises by 0.1658 from 656 to 486 nm, for an Abbe number of 12.4, which doesn't count, since the crystal absorbs at or near those wavelengths.", "Sunlight (AM1.5G) offers 29.2 mA/cm² above the band gap of 1.49 eV, of which a film 500 nm thick on a mirror, with no reflection at its front, absorbs 12.5 by direct transitions. With only the radiative loss of a perfect absorber with that gap, a film's efficiency would be 13.5%. With so indirect a gap a real film also absorbs with a phonon's help, as silicon does, and could be far more efficient.", "Spin–orbit coupling, which is left out, narrows the least direct gap by 0.15 eV, and may move the onsets by as much. The absorption at 589 nm could then be much stronger.", "The remaining notes are on the crystal's structure and ground state.", "The crystal lies 37 meV per atom above another structure of this formula, one from OQMD in space group R-3m."]}, "run_times": {"this_property": ["HSE06 single point with band energies (8 atoms, 135 k-points, bands at 4 k-points): 13 s on 16 vCPUs (AMD EPYC).", "r²SCAN single point with independent-particle optics (8 atoms, 135 k-points, 65 bands, k·p interpolation between the k-points): 35 s on 4 vCPUs (Intel Xeon).", "r²SCAN single point with independent-particle optics (8 atoms, 135 k-points, 1 k-point for the optics, 14 empty bands): 14 s on 4 vCPUs (Intel Xeon).", "Together these used 6.7 vCPU-minutes."]}}